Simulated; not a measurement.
{"formula": "SrTa4O11", "space_group": "P6_322", "property": "refractive index and optical absorption", "method": {"name": "r²SCAN by independent particles, moved to HSE06's gap, without excitons, local fields, phonons or spin–orbit coupling", "program": "dft", "known_error": "In our tests on 54 crystals with direct gaps over 1.2 eV, it missed the refractive index measured below the gap by 3% on average, while Abbe numbers were about a quarter too high, and absorption near the edge was often only half the measured."}, "notes": ["The onsets share the error of HSE06's gap. In our tests on 35 oxides of early transition metals to which it gave over 4 eV, HSE06's gap was always wider than the measured one, mostly an edge of absorption, by 1.0 eV on average.", "Coordinates of k are in the reciprocal axes of the conventional cell.", "The remaining notes are on the crystal's structure and ground state.", "In a wide-gap oxide of Ti, V, Nb, Ta, Mo or W, the gap in r²SCAN is typically 0 to 15% below the measured edge of absorption, by our tests.", "With spin–orbit coupling a gap in r²SCAN is usually too narrow, so it needn't be nearer the real one than the gap without."], "caution": "Some of these results are doubtful; see the notes after them.", "values": {"refractive_index_at_long_wavelengths": 2.09, "electronic_permittivity": 4.37, "refractive_index_at_589_nm": 2.14, "refractive_index_at_589_nm_by_polarisation": {"across c": 2.12, "along c": 2.19}, "birefringence_at_long_wavelengths": 0.066, "birefringence_at_589_nm": 0.073, "abbe_number": 29, "onset_of_direct_absorption_at_1_per_μm_eV": 5.22, "onset_above_band_gap_eV": 0.12, "onset_of_direct_absorption_at_10_per_μm_eV": 5.35, "direct_absorption_at_589_nm_per_μm": 0, "efficiency_of_an_ideal_solar_cell_0.5_μm_thick_by_direct_absorption_percent": 0.0}, "structure": {"cell": {"a": 6.263, "c": 12.356}, "sites": [["Sr", "2c", "1/3", "2/3", 0.25], ["Ta", "2d", "1/3", "2/3", 0.75], ["Ta", "6g", 0.6433, 0, 0], ["O", "4f", "1/3", "2/3", 0.0342], ["O", "6g", 0.2448, 0, 0], ["O", "12i", 0.0624, 0.4343, 0.6542]], "relaxed_in": "r²SCAN", "starting_structure": "a measured one from the Crystallography Open Database"}, "ground_state": {"method": "r²SCAN", "program": "dft", "energy_above_hull_meV_per_atom": 0, "magnetic_order": "none"}, "notes_on_the_results": {"notes": ["Every transition is moved up by 1.05 eV, which makes the least direct gap 5.21 eV, as in HSE06. The band gap in HSE06 is 5.10 eV, and without phonons nothing is absorbed between the two.", "The transition across r²SCAN's least direct gap, at a point near k = (0, 0, 0.28), is weak: its Kane energy 2|p|²/m is 0.30 eV, as a mean over polarisations (0.03 across c and 0.85 along c). That is summed over the 2 transitions within about 0.03 eV of the lowest. The first transition at that point whose mean Kane energy is 1 eV or more lies 0.87 eV higher.", "The polarisations' onsets lie close together: their spread, from where one reaches 1 per μm to where all do, is 0.03 eV.", "Up to 12 eV, the mean ε₂, smoothed, has peaks of 7.9 at 6.2 eV and 3.7 at 9.2 eV.", "Spin–orbit coupling, which is left out, narrows the least direct gap by 0.14 eV, and may move the onsets by as much."]}, "run_times": {"this_property": ["HSE06 single point with band energies (32 atoms, 18 k-points, bands at 4 k-points): 3.6 min on 16 vCPUs (Intel Xeon).", "r²SCAN single point with independent-particle optics, 2 runs (32 atoms, 75 k-points): 38 s (1 k-point for the optics, 104 empty bands) and 8.8 min (142 empty bands) on 4 vCPUs (AMD EPYC).", "Together these used 96 vCPU-minutes."]}}